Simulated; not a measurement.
{"material": "amorphous Ge₃₁Te₃₇Se₃₂", "nominal_atomic_percent": {"Ge": 31.0, "Se": 32.0, "Te": 37.0}, "how_its_cells_were_made": "A learned potential (a NEP) cooled 6 melts of about 100 atoms (starting temperature 1200 K) at 0.7 K/ps, under 0.3 GPa, and another, PET-MAD, annealed them. VASP, in r²SCAN+rVV10 without spin, then relaxed each glass's atoms and volume at 0 K. The melts were cooled under a load, which was chosen to bring six trial glasses near their measured densities. So fast a quench leaves more disorder than a real glass has, and the composition may really crystallise or unmix.", "cell": "Number 2 of 6. One cell's values scatter about the glass's.", "atoms_in_the_cell": {"Ge": 31, "Se": 32, "Te": 37}, "structure": {"method": "A learned potential's quench, last relaxed in r²SCAN+rVV10 by our DFT code.", "cubic_cell_side_angstrom": 14.814, "positions_angstrom": {"Ge": [[6.59, 10.46, 8.22], [12.74, 11.02, 11.81], [4.61, 7.57, 8.82], [5.04, 3.96, 10.46], [10.63, 7.8, 4.37], [3.68, 13.37, 13.86], [2.42, 6.43, 0.88], [0.73, 13.4, 5.5], [6.47, 14.24, 1.89], [1.61, 1.99, 4.43], [5.3, 14.13, 8.07], [13.05, 2.81, 14.03], [2.48, 7.79, 4.25], [10.0, 14.17, 3.71], [6.46, 7.54, 10.44], [3.69, 1.12, 10.99], [4.9, 1.64, 14.54], [13.07, 14.67, 11.67], [6.79, 12.34, 5.23], [10.73, 5.5, 1.28], [11.69, 2.89, 8.61], [6.62, 1.15, 5.32], [13.13, 7.51, 10.29], [11.21, 9.26, 1.23], [3.66, 6.69, 12.22], [11.36, 6.98, 7.88], [13.86, 14.33, 3.94], [3.01, 5.6, 5.39], [9.82, 11.9, 12.67], [12.87, 3.74, 10.6], [13.44, 6.32, 3.06]], "Se": [[10.75, 5.48, 3.7], [6.11, 14.0, 14.27], [6.76, 12.06, 2.85], [9.69, 8.04, 6.55], [5.92, 1.72, 11.37], [14.47, 5.52, 10.44], [11.49, 3.77, 12.51], [10.68, 10.86, 10.66], [2.75, 2.86, 9.82], [4.67, 13.07, 6.01], [2.7, 6.8, 9.99], [5.41, 8.3, 12.43], [0.56, 0.84, 2.59], [4.34, 4.57, 12.84], [10.87, 6.75, 10.21], [5.91, 1.55, 7.64], [1.8, 7.37, 13.55], [2.01, 0.47, 6.23], [7.29, 10.16, 5.94], [12.89, 8.44, 4.31], [11.89, 11.76, 13.91], [13.25, 8.45, 8.12], [12.45, 7.03, 0.67], [13.92, 8.95, 12.03], [9.23, 8.8, 2.81], [4.29, 9.9, 8.42], [14.35, 12.66, 11.21], [2.48, 12.7, 0.93], [1.0, 7.76, 2.3], [8.02, 9.06, 9.51], [13.17, 12.77, 2.28], [2.72, 0.7, 13.26]], "Te": [[1.92, 3.85, 1.07], [14.68, 12.38, 7.73], [4.23, 0.62, 2.25], [5.16, 6.08, 6.77], [3.22, 11.48, 12.2], [10.87, 14.51, 10.22], [14.66, 1.7, 10.62], [11.87, 4.7, 6.77], [8.45, 3.16, 5.36], [12.85, 0.21, 14.2], [11.9, 3.2, 1.49], [7.22, 12.76, 9.23], [8.48, 6.0, 0.04], [2.33, 10.29, 14.65], [7.05, 3.75, 1.18], [8.72, 0.75, 1.94], [8.02, 10.45, 13.8], [11.81, 1.04, 4.55], [12.09, 12.67, 7.01], [8.15, 4.69, 8.26], [2.03, 11.57, 4.05], [13.09, 0.63, 8.1], [8.67, 14.04, 5.99], [1.28, 9.51, 5.8], [9.95, 8.48, 13.75], [7.79, 5.41, 11.0], [0.63, 3.74, 13.46], [14.55, 3.68, 5.01], [6.95, 4.83, 3.73], [3.26, 13.69, 9.71], [9.21, 2.29, 9.17], [4.93, 6.87, 1.54], [11.02, 11.81, 3.22], [3.83, 3.42, 4.05], [9.11, 14.36, 12.37], [4.51, 9.01, 3.21], [1.1, 4.97, 7.01]]}}, "density": {"method": "The volume that VASP's r²SCAN+rVV10 gave after the learned potential's quench.", "known_error": "It was about 4% under the measured density in 32 chalcogenide glasses and films.", "g_per_cm3": 4.85}, "thermal_conductivity": {"method": "Calculated by the harmonic theory of Allen and Feldman, in r²SCAN+rVV10 without spin, by our plane-wave PAW DFT code. That relaxed the cell's atoms again at its volume, to 0.003 eV/Å, and found its force constants by perturbation theory, at 300 eV and Γ. They were interpolated to 4×4×4 wavevectors, with the long-ranged forces of the Born charges. A mode's diffusivity sums its couplings to the others by the heat flux, and we gave that sum's delta function a Gaussian's standard deviation of 0.34 meV, which is four spacings of the lower half of the modes. The modes have Bose–Einstein statistics, and the structure is frozen at every temperature. Anharmonicity, the long free paths of sound waves, any electrons' heat and a film's interfaces are left out.", "known_error": "It usually reads low, and it failed its check on changes. For about 35 chalcogenide glasses and films at room temperature, it gave a median of about 0.75 of the measured value, and 0.6 to 1.15 for eight in ten. Most bulk selenides read about 0.7, as did Ge₂Sb₂Te₅, the best-measured film, while one laboratory's films and two Te-rich glasses mostly read high. It followed the changes among bulk Ge–Ga–Se glasses, but among like tellurides it did worse than assuming none. Other temperatures are unchecked, and many such glasses soften or crystallise below 600 K.", "cautions": ["Some of these results are doubtful; see the notes after them."], "at_300_k_w_per_m_k": 0.133, "along_x_y_and_z_at_300_k_w_per_m_k": [0.103, 0.162, 0.132], "by_temperature_w_per_m_k": {"100 K": 0.123, "150 K": 0.128, "200 K": 0.131, "250 K": 0.132, "300 K": 0.133, "400 K": 0.133, "500 K": 0.134, "600 K": 0.134}, "notes_on_the_results": {"cautions": ["In this cell, some interpolated modes away from Γ are imaginary, and are left out."]}}, "dielectric_response": {"method": "Perturbation theory in r²SCAN+rVV10 by our DFT code, on one shifted k-point, with the ions' part from the harmonic modes at Γ. One soft mode can dominate that part in a cell.", "known_error": "These weren't checked against measurements, and defect levels in a quenched cell's gap can inflate them. In 99 chalcogenide cells the electronic constant was a median 6% above that of a method in VASP, and the static one 9%.", "electronic_dielectric_constant": 10.5, "static_dielectric_constant": 19.2, "mean_born_charges_e": {"Ge": 2.22, "Se": -1.57, "Te": -0.5}}, "run_times": ["r²SCAN+rVV10 relaxation, perturbation theory with a field and Allen–Feldman sums in our DFT code (100 atoms): 3,520 s on 16 vCPUs (AMD EPYC)."]}